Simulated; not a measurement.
{"formula": "InGa3Sb4", "space_group": "P-43m", "property": "vacancy", "of": {"defect": "In vacancy", "charge": 0}, "method": {"name": "r²SCAN+rVV10 supercell, relaxed in a fixed cell", "program": "dft", "known_error": "In 25 pure metals the vacancy's energy was 0.3 eV from the measured one on average and up to 1.1 eV off, and five vacancies other than O's in compounds with a gap were 0.2 to 1.1 eV too low; no alloy or metallic compound was checked, and of magnetic compounds only two oxides, whose O vacancies were 0.3 and 0.9 eV too high."}, "notes": ["It is in a supercell of 64 atoms that repeats every 12.4 Å.", "In the compound the chemical potential of In is at most its element's, and wherever it is lower, the vacancy costs less by as much.", "The search can miss a lower form, in which a neighbouring anion moves into the empty site. Our studies of charges, which also began from that form, put 8 of 47 such vacancies 0.3 to 1.2 eV lower when neutral.", "This functional tends to spread holes that may really be localised, with a distortion and a deep level, and no starting structure was made to localise a single one.", "Only the neutral defect was calculated, though in a crystal with a gap a charged one may cost less.", "The values leave out spin–orbit coupling.", "The remaining notes are on the crystal's structure and ground state.", "With spin–orbit coupling a gap in r²SCAN+rVV10 is usually too narrow, so it needn't be nearer the real one than the gap without."], "caution": "Some of these results are doubtful; see the notes after them.", "structure": {"cell": {"a": 6.211}, "sites": [["In", "1a", 0, 0, 0], ["Ga", "3c", 0, 0.5, 0.5], ["Sb", "4e", 0.2583, 0.2583, 0.2583]], "relaxed_in": "r²SCAN+rVV10", "starting_structure": "an ordered model of a disordered alloy, made by putting other elements into a structure from the Materials Project or the Crystallography Open Database and relaxing it with the learned potential PET-OMat"}, "values": {"formation_energy_with_its_atom_put_in_its_element_eV": 2.03, "the_same_with_no_atom_moved_eV": 3.0, "element_as": "fcc In (space group Fm-3m)", "change_of_net_moment_muB": null}, "ground_state": {"method": "r²SCAN+rVV10", "program": "dft", "energy_above_hull_meV_per_atom": 14, "magnetic_order": "none"}, "notes_on_the_results": {"notes": ["Relaxing moves the nearest atoms: 4 Sb by 0.44 Å inwards.", "It has no moment in this cell, where both spins share an odd number of electrons equally, though a lone vacancy would have at least one unpaired. The crystal's gap in r²SCAN+rVV10 is 0.19 eV, and the vacancy leaves 3.0 holes in the valence band or near it. Electrons or holes crowd the band of so small a cell, and an estimate of that, 0.31 eV, has been taken off the energy. Even so, the vacancy's energy can lie 0.5 eV from a lone one's.", "A learned potential (PET-OMat) gave DFT its first guess, and found no other low minimum by pushing the atoms around this vacancy. From the undistorted crystal, DFT reached the same energy. A further starting structure for DFT had a new bond between two of the vacancy's anions. That gave no clearly lower form.", "The remaining notes are on the crystal's structure and ground state.", "In r²SCAN+rVV10, a gap as narrow as this crystal's is often half the real one, or less."]}, "run_times": {"this_property": ["The learned potential PET-OMat, relaxations of a supercell with a vacancy (63 atoms, 1 defect position): 30 s on 16 vCPUs (AMD EPYC).", "r²SCAN+rVV10 relaxation in a fixed cell, 4 runs (2×2×2 k-mesh): from 40 s (63 atoms, 4 steps) to 82 s (63 atoms, 8 steps) on 16 vCPUs (AMD EPYC), summing to 3.5 min.", "r²SCAN+rVV10 single point, 8 runs (63 atoms): from 23 s (2×2×2 k-mesh) to 77 s (2×2×2 k-mesh, spin-polarised) on 16 vCPUs (AMD EPYC), summing to 6.8 min.", "r²SCAN+rVV10 single point, 2 runs (8 atoms): 12 s (4×4×4 k-mesh) and 13 s (6×6×6 k-mesh) on 4 vCPUs (AMD EPYC).", "Together these used 2.9 vCPU-hours.", "Its runs, timed or not, include those on the perfect crystal, but not any shared ones behind its element's energy."]}}